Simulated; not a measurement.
{"formula": "VCoIr6", "space_group": "P4/mmm", "property": "altermagnetism and spin splitting", "method": {"name": "r²SCAN", "program": "dft", "known_error": "Its classing of a given order agreed with a second analysis for all 137 antiferromagnets in our tests, so it is as sure as the calculated order and structure."}, "notes": ["The values leave out spin–orbit coupling.", "The remaining notes are on the crystal's structure and ground state.", "r²SCAN puts the magnetic metals Cr, Fe and Co too low in energy beside many of their compounds, so one that has been made can seem unstable, most of all where that element is among its competing phases.", "r²SCAN can give a metal moments that are too large, or that the real one lacks, and can choose the wrong order."], "structure": {"cell": {"a": 5.372, "c": 3.798}, "sites": [["V", "1a", 0, 0, 0], ["Co", "1c", 0.5, 0.5, 0], ["Ir", "2f", 0, 0.5, 0], ["Ir", "4k", 0.25, 0.25, 0.5]], "relaxed_in": "r²SCAN", "starting_structure": "a calculated one from the Alexandria database"}, "values": {"is_altermagnet": false, "largest_spin_moment_within_a_sphere_μB": 2.14}, "ground_state": {"method": "r²SCAN", "program": "dft", "energy_above_hull_meV_per_atom": 30, "magnetic_order": "antiferromagnetic"}, "notes_on_the_results": {"notes": ["In the calculated order, spins are opposed in all of the Co–Co pairs at 3.80 Å and in all at 5.37 Å. The real crystal's pattern can be another.", "It isn't an altermagnet, since a translation takes one spin's atoms to the other's, which makes the two spins' bands the same at every k-point. None of the orders that were searched is one."]}}